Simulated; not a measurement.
{"formula": "C11H11F3O4", "space_group": "C2", "property": "electric field gradients and quadrupole couplings", "method": {"name": "r²SCAN+rVV10", "program": "dft", "known_error": "In our tests on 74 crystals, 83 quadrupole couplings of various elements lay typically 10% from the measured ones, and within 25% four times in five, though small ones can be far off."}, "notes": ["The gradients are for atoms at rest. Vzz is the tensor's principal value of largest size. A coupling is the size of eQVzz/h, for the isotope's tabulated quadrupole moment Q (Stone, IAEA, INDC(NDS)-0833, 2021). A site's number counts its element's sites in the structure's order.", "Our tests had no ²H. Where water or a CH₃, NH₃ or NH₄ group turns, a measured coupling is an average, and can be far smaller.", "The remaining notes are on the crystal's structure and ground state.", "In a crystal of molecules, the gap in r²SCAN+rVV10 was typically 35 to 45% narrower than by G₀W₀ in our tests."], "caution": "Some of these results are doubtful; see the notes after them.", "values": {"sites": {"C1": {"Vzz_1e21_V_per_m2": 1.62, "asymmetry": 0.19}, "C2": {"Vzz_1e21_V_per_m2": 4.25, "asymmetry": 0.85}, "C3": {"Vzz_1e21_V_per_m2": 4.14, "asymmetry": 0.18}, "C4": {"Vzz_1e21_V_per_m2": 3.97, "asymmetry": 0.86}, "C5": {"Vzz_1e21_V_per_m2": 3.48, "asymmetry": 0.5}, "C6": {"Vzz_1e21_V_per_m2": 1.57, "asymmetry": 0.32}, "C7": {"Vzz_1e21_V_per_m2": 3.47, "asymmetry": 0.22}, "C8": {"Vzz_1e21_V_per_m2": 3.72, "asymmetry": 0.04}, "C9": {"Vzz_1e21_V_per_m2": 3.41, "asymmetry": 0.15}, "C10": {"Vzz_1e21_V_per_m2": 4.15, "asymmetry": 0.74}, "C11": {"Vzz_1e21_V_per_m2": 2.24, "asymmetry": 0.19}, "H1": {"Vzz_1e21_V_per_m2": 3.24, "asymmetry": 0.17, "isotope": "2H", "quadrupole_coupling_size_MHz": 0.224, "highest_NQR_line_MHz": 0.177}, "H2": {"Vzz_1e21_V_per_m2": 2.87, "asymmetry": 0.07, "isotope": "2H", "quadrupole_coupling_size_MHz": 0.199, "highest_NQR_line_MHz": 0.152}, "H3": {"Vzz_1e21_V_per_m2": 3.12, "asymmetry": 0.15, "isotope": "2H", "quadrupole_coupling_size_MHz": 0.216, "highest_NQR_line_MHz": 0.17}, "H4": {"Vzz_1e21_V_per_m2": 2.65, "asymmetry": 0.08, "isotope": "2H", "quadrupole_coupling_size_MHz": 0.183, "highest_NQR_line_MHz": 0.141}, "H5": {"Vzz_1e21_V_per_m2": 2.59, "asymmetry": 0.05, "isotope": "2H", "quadrupole_coupling_size_MHz": 0.179, "highest_NQR_line_MHz": 0.137}, "H6": {"Vzz_1e21_V_per_m2": 3.55, "asymmetry": 0.15, "isotope": "2H", "quadrupole_coupling_size_MHz": 0.245, "highest_NQR_line_MHz": 0.193}, "H7": {"Vzz_1e21_V_per_m2": 2.73, "asymmetry": 0.09, "isotope": "2H", "quadrupole_coupling_size_MHz": 0.189, "highest_NQR_line_MHz": 0.145}, "H8": {"Vzz_1e21_V_per_m2": 2.69, "asymmetry": 0.06, "isotope": "2H", "quadrupole_coupling_size_MHz": 0.186, "highest_NQR_line_MHz": 0.142}, "H9": {"Vzz_1e21_V_per_m2": 2.63, "asymmetry": 0.08, "isotope": "2H", "quadrupole_coupling_size_MHz": 0.182, "highest_NQR_line_MHz": 0.14}, "H10": {"Vzz_1e21_V_per_m2": 2.9, "asymmetry": 0.06, "isotope": "2H", "quadrupole_coupling_size_MHz": 0.2, "highest_NQR_line_MHz": 0.153}, "H11": {"Vzz_1e21_V_per_m2": 2.64, "asymmetry": 0.09, "isotope": "2H", "quadrupole_coupling_size_MHz": 0.182, "highest_NQR_line_MHz": 0.141}, "O1": {"Vzz_1e21_V_per_m2": -16.3, "asymmetry": 0.9, "Vzz_axis": "at 90° to the line to its nearest atom, an H", "isotope": "17O", "quadrupole_coupling_size_MHz": 10.1, "highest_NQR_line_MHz": 2.72}, "O2": {"Vzz_1e21_V_per_m2": -15.2, "asymmetry": 0.93, "Vzz_axis": "at 89° to the line to its nearest atom, an H", "isotope": "17O", "quadrupole_coupling_size_MHz": 9.44, "highest_NQR_line_MHz": 2.52}, "O3": {"Vzz_1e21_V_per_m2": 16.2, "asymmetry": 0.96, "Vzz_axis": "at 45° to the line to its nearest atom, an H", "isotope": "17O", "quadrupole_coupling_size_MHz": 10.0, "highest_NQR_line_MHz": 2.67}, "O4": {"Vzz_1e21_V_per_m2": 18.7, "asymmetry": 1.0, "isotope": "17O", "quadrupole_coupling_size_MHz": 11.6, "highest_NQR_line_MHz": 3.07}, "F1": {"Vzz_1e21_V_per_m2": 27.5, "asymmetry": 0.16}, "F2": {"Vzz_1e21_V_per_m2": 28.2, "asymmetry": 0.18}, "F3": {"Vzz_1e21_V_per_m2": 28.4, "asymmetry": 0.13}}}, "structure": {"cell": {"a": 13.151, "b": 4.75, "c": 16.198, "beta": 98.05}, "sites": [["C", "4c", 0.0359, 0, 0.3907], ["C", "4c", 0.054, 0.8067, 0.3305], ["C", "4c", 0.1163, 0.2333, 0.8325], ["C", "4c", 0.1174, 0.1668, 0.4244], ["C", "4c", 0.1409, 0.7443, 0.1471], ["C", "4c", 0.1485, 0.7718, 0.3029], ["C", "4c", 0.1603, 0.5827, 0.2304], ["C", "4c", 0.1999, 0.0117, 0.844], ["C", "4c", 0.207, 0.5814, 0.0928], ["C", "4c", 0.2132, 0.138, 0.3986], ["C", "4c", 0.2292, 0.9419, 0.339], ["H", "4c", 0.0077, 0.5785, 0.1033], ["H", "4c", 0.0391, 0.0194, 0.5897], ["H", "4c", 0.0216, 0.0922, 0.906], ["H", "4c", 0.0614, 0.1769, 0.7779], ["H", "4c", 0.1071, 0.4037, 0.2287], ["H", "4c", 0.1264, 0.3386, 0.007], ["H", "4c", 0.1484, 0.4383, 0.8204], ["H", "4c", 0.1668, 0.8116, 0.8606], ["H", "4c", 0.1704, 0.9583, 0.1562], ["H", "4c", 0.1952, 0.4238, 0.6796], ["H", "4c", 0.2263, 0.7071, 0.0406], ["O", "4c", 0.0369, 0.7683, 0.1131], ["O", "4c", 0.0647, 0.2616, 0.9042], ["O", "4c", 0.1578, 0.3258, 0.0651], ["O", "4c", 0.2369, -0.0199, 0.7648], ["F", "4c", 0.0259, 0.6452, 0.7033], ["F", "4c", 0.1054, 0.3564, 0.4833], ["F", "4c", 0.2103, 0.8062, 0.5678]], "relaxed_in": "r²SCAN+rVV10", "starting_structure": "a measured one from the Crystallography Open Database"}, "ground_state": {"method": "r²SCAN+rVV10", "program": "dft", "energy_above_hull_meV_per_atom": 300, "magnetic_order": "none"}, "notes_on_the_results": {"notes": ["By Löwdin's projections, O1's p orbital along the axis of Vzz holds 1.92 electrons, and the two across it 1.50 each on average; O3's p orbital along the axis of Vzz holds 1.32 electrons, and the two across it 1.80 each on average; O4's p orbital along the axis of Vzz holds 1.23 electrons, and the two across it 1.75 each on average. These counts move charge from anions to cations, so they compare only between sites with like neighbours, and to about 0.03 electron. In our tests such counts followed large changes of a gradient, but not always those of about 10%.", "Where the asymmetry is near 1, Vzz's sign and axis say little.", "The remaining notes are on the crystal's structure and ground state.", "Its volume ends 6% smaller than in the measured structure from which it began. The calculation leaves out thermal and zero-point expansion."]}, "run_times": {"this_property": ["r²SCAN+rVV10 single point with electric field gradients (58 atoms, 96 k-points): 38 s on 16 vCPUs (AMD EPYC).", "r²SCAN+rVV10 single point (58 atoms, 96 k-points): 31 s on 16 vCPUs (AMD EPYC).", "Together these used 18 vCPU-minutes."]}}